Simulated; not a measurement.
{"formula": "Li5TaO5", "space_group": "C2/m", "property": "point defect", "of": {"defect": "interstitial Ta"}, "method": {"name": "HSE06 supercell at one k-point, with the atoms held where r²SCAN left them after a search in PBEsol, and corrected for its size", "program": "VASP 6.6.1, with our DFT code for the band gap and the permittivities, and pydefect 0.10.1 for the correction", "known_error": "This sort of defect wasn't checked systematically, but donors' levels deeper than 0.1 eV were 0.3 eV from measured ones on average, and anion vacancies' 0.5 eV."}, "notes": ["Charges from +5 to +1 were calculated, in a supercell of 88 atoms whose images lie 9.7 Å apart. There, at one mean-value k-point, away from Γ, VASP relaxed 17 defect structures with PBEsol, and then, with r²SCAN, the best at each charge that the defect held. A relaxation stops, often at its first step in the second functional, once it is predicted to gain under 4 meV more in the first or 8 meV in the second, and that gain is counted. One that runs out of steps may have up to 50 meV left. The size correction (after Kumagai and Oba) uses a static permittivity of 12 to 33 by axis.", "In such a compound of Ta, HSE06's gap may be too wide as well as too narrow, and the levels' depths err with it.", "The remaining notes are on the crystal's structure and ground state.", "In a wide-gap oxide of Ti, V, Nb, Ta, Mo or W, the gap in r²SCAN is typically 0 to 15% below the measured edge of absorption, by our tests."], "caution": "Some of these results are doubtful; see the notes after them.", "values": {"host_band_gap_eV": 5.37, "stable_charges": null, "transition_levels": [{"charges": "+5/+4", "above_valence_band_eV": 1.59, "below_conduction_band_eV": 3.78}, {"charges": "+4/+3", "above_valence_band_eV": 3.41, "below_conduction_band_eV": 1.95}, {"charges": "+3/+2", "above_valence_band_eV": 4.33, "below_conduction_band_eV": 1.04}, {"charges": "+2/+1", "above_valence_band_eV": null, "below_conduction_band_eV": null}, {"charges": "+1/0", "above_valence_band_eV": null, "below_conduction_band_eV": null}]}, "structure": {"cell": {"a": 9.709, "b": 3.993, "c": 5.794, "beta": 108.64}, "sites": [["Li", "2a", 0, 0, 0], ["Li", "4i", 0.2856, 0, 0.1535], ["Li", "4i", 0.3081, 0, 0.6393], ["Ta", "2c", 0, 0, 0.5], ["O", "2d", 0, 0.5, 0.5], ["O", "4i", 0.1459, 0, 0.3265], ["O", "4i", 0.1569, 0, 0.8177]], "relaxed_in": "r²SCAN", "starting_structure": "a calculated one from the Materials Project"}, "ground_state": {"method": "r²SCAN", "program": "our DFT code", "energy_above_hull_meV_per_atom": 4, "magnetic_order": "none"}, "notes_on_the_results": {"notes": ["VASP then ran HSE06 on six of the defect's structures and on the perfect cell, with the atoms held. Those are the states that were stable in r²SCAN or might become so, with any other spin that lay lowest in PBEsol but that neither of the two could hold, and the hybrid hasn't tested any other charge. The valence-band top is the perfect cell's highest level, moved by r²SCAN's step from its k-point to the true top, and the gap of 5.4 eV is HSE06's by our DFT code. These values leave out spin–orbit coupling, which narrows the ground state's gap by 0.05 eV.", "As the Fermi level rises through the gap, the defect's charge seems to go from +5 to +4, then +3, then +2, then +1, then 0. (+5/+4) lies 1.59 eV above the valence-band top and 3.78 eV below the conduction-band bottom. (+4/+3) lies 3.41 eV above the valence-band top and 1.95 eV below the conduction-band bottom. (+3/+2) lies 4.33 eV above the valence-band top and 1.04 eV below the conduction-band bottom. (+2/+1) isn't settled: at a charge of +1, a further electron may well be held like the one before it, but this method can't show by how much. (+1/0) isn't settled: at a charge of +1, a further electron may well be held like the one before it, but this method can't show by how much. It isn't known whether the defect can turn negative.", "Counting from the valence-band top, the study from r²SCAN's energies, in the same gap, has (+5/+4) at 1.46 eV; (+4/+3) at 3.50 eV; (+3/+2) at 4.25 eV; (+2/+1) not settled; (+1/0) not settled. Not all of that study's levels are settled.", "At a charge of +3, it has 4 O at 1.89 to 2.10 Å, and one Li atom has moved 3.5 Å away from it. At a charge of +2, with one unpaired electron and 77% of the atoms' spin on three Ta, it has 5 O at 1.96 to 2.39 Å, and one Li atom has moved 3.6 Å away from it. At a charge of +4, with one unpaired electron and 47% of the atoms' spin on one Ta, it has 5 O at 1.88 to 2.11 Å, and one Li atom has moved 3.5 Å away from it. At a charge of +5, it has 6 O at 1.91 to 2.22 Å, and one Li atom has moved 2.8 Å away from it.", "Where Ta has a partly filled d or f shell, its levels are less sure, since its structures and spins come from semilocal functionals, and a hybrid too can misplace such a shell. At a charge of +5 the correction for the cell's size is 3.7 eV. It takes the charge as a point, and hasn't been tested here at so high a charge, so what rests on that state is less sure than usual.", "These further numbers aren't settled. By HSE06's own states, at +5, +4, +3, +2 and +1, (+2/+1) lies 0.15 eV inside the conduction band.", "Each charge's spin was chosen at a k-point that splits degenerate levels, and in PBEsol unless another came close there, so a higher one may be the true one. Only its likeliest places were calculated, so a lower one may have been missed. At a charge of +3, +2, +4 and +5 it has pushed one Li so far that it may have taken that atom's site, and left that atom as the interstitial. The two may then cost less apart. Only the nearest neighbours are listed, so longer bonds may be left out.", "The remaining notes are on the crystal's structure and ground state.", "Learned potentials relaxed some other structures of this formula and put them higher, and DFT didn't calculate them, so one may still be lower."]}, "run_times": {"this_property": ["Our DFT code, r²SCAN single point (11 atoms, 100 k-points): 6 s on 4 vCPUs (AMD EPYC).", "Our DFT code, HSE06 single point with band energies (11 atoms, 50 k-points, bands at 5 k-points): 25 s on 16 vCPUs (AMD EPYC).", "Our DFT code, r²SCAN single point with band energies (11 atoms, 240 k-points, bands at 4 k-points): 8 s on 4 vCPUs (AMD EPYC).", "Our DFT code, r²SCAN DFPT Γ-point phonons, permittivity and Born charges with their ground state (11 atoms, 100 k-points, further k-points of its own for the field's response): 19 s on 16 vCPUs (AMD EPYC).", "pydefect, finite-size charge corrections, 31 runs: 2 to 5 s each on 4 vCPUs, summing to 93 s.", "Its runs, timed or not, include those on the perfect crystal, and the semilocal search for the defect's structures."]}}